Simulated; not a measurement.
{"formula": "Y2InAs", "space_group": "Cmcm", "property": "plasma frequency and Fermi velocity", "method": {"name": "r²SCAN+rVV10", "program": "The DFT code and BoltzTraP2 26.3.1", "known_error": "In our tests on 28 metals, its plasma frequencies missed the measured ones by 13% in the median and were mostly too high, most of all in the magnets Fe and FeSn, at 1.7 and 2.6 times the measured."}, "notes": ["BoltzTraP2 interpolated the bands from 9009 irreducible k-points. The sums over the Fermi surface are at 300 K, without spin–orbit coupling. The plasma frequency is Drude's, unscreened. All electrons are taken to have one mean free path λ, which isn't calculated. Correlations that make electrons heavier are left out."], "values": {"plasma_frequency_eV": 2.87, "rms_fermi_velocity_1e5_m_per_s": 3.92, "resistivity_times_mean_free_path_1e-16_ohm_m2": 25.3, "lowest_plasma_frequency_eV": 1.53, "highest_plasma_frequency_eV": 3.59, "resistivity_times_mean_free_path_along_best_axis_1e-16_ohm_m2": 17.6, "resistivity_times_mean_free_path_along_worst_axis_1e-16_ohm_m2": 76.8}, "structure": {"cell": {"a": 4.245, "b": 23.266, "c": 4.247}, "sites": [["Y", "4c", 0, 0.0699, 0.25], ["Y", "4c", 0, 0.3117, 0.25], ["In", "4c", 0, 0.4579, 0.25], ["As", "4c", 0, 0.1896, 0.25]], "relaxed_in": "r²SCAN+rVV10", "starting_structure": "a calculated one from the Alexandria database"}, "ground_state": {"method": "r²SCAN+rVV10", "program": "dft", "energy_above_hull_meV_per_atom": 39, "magnetic_order": "none"}, "notes_on_the_results": {"notes": ["The plasma frequency is 3.59 eV along a, 3.08 along c and 1.53 along b, with a root mean square of 2.87. On their own k-mesh, these sums have 0.54 states per eV and atom at the Fermi level.", "The resistivity times λ is 17.6 × 10⁻¹⁶ Ω m² along a, 20.5 along c and 76.8 along b, with a harmonic mean of 25.3."]}, "run_times": {"this_property": ["r²SCAN+rVV10 single point with band energies, 13 runs (8 atoms, 243 k-points): from 7 s (bands at 320 k-points) to 41 s (bands at 2,252 k-points) on 16 vCPUs (AMD EPYC), summing to 5.0 min.", "BoltzTraP2, band interpolation and Boltzmann transport, 3 runs (8 atoms, 5 bands): from 3 s (85 irreducible k-points) to 8 s (1,224 irreducible k-points) on 4 vCPUs (AMD EPYC), summing to 14 s.", "BoltzTraP2, band interpolation and Boltzmann transport, 2 runs (8 atoms, 5 bands): 43 s (3,184 irreducible k-points) and 5.9 min (9,009 irreducible k-points) on 32 vCPUs (AMD EPYC).", "Together these used 4.9 vCPU-hours."]}}